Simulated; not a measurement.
{"compound": "Zr2(C8H20N2Si)4", "formula": "C32H80N8Si4Zr2", "g_per_mol": 871.8, "ligands_with_charges_guessed_from_their_bond_lengths": {"C8H20N2Si": "CC(C)[N-][Si](C)(C)[N-]C(C)C, bound 2 by 2 N, 2 by 2 N to 2 metal atoms"}, "crystal": "The start is a measured structure (at 293 K, Passarelli et al., 2003, doi:10.1039/b212705a; COD 7012648). As it's used here, it's in P2_1/c and is made of molecules, with 4 C32H80N8Si4Zr2 in a primitive cell.", "method": "Plane-wave PAW DFT in VASP 6.6.1, at 520 eV, without spin–orbit coupling. rev-vdW-DF2 relaxed the crystal, with its cell and in its starting symmetry unless a mode at Γ proved clearly unstable, and the free molecule. r²SCAN-D4, r²SCAN+rVV10 and, in all but the dearest crystals, PBE0-D4 are single points on those structures. The compound is taken to stay this crystal and to evaporate whole: melting, other crystal forms, the loss of a ligand and decomposition weren't calculated, so a value doesn't show that it can be sublimed. Each molecule is in a cube that keeps it over 9 Å from its images, with a dipole correction. The crystal's k-mesh is 2×2×1 for its energies, in a primitive cell of 9.8×10.2×46.6 Å, and repeats over at least 10.5 Å for its relaxation. This crystal has no PBE0-D4, as it would probably have taken over 10 hours on the one machine of 32 CPUs that a run has. No other size of molecule was tried in the vapour. Its vibrations weren't calculated, so it has no vapour pressure, and the crystal's stability is untested.", "known_errors": ["In a check against measurements, rev-vdW-DF2 met our marks for enthalpies and temperatures, but missed our mark for changes between like compounds. They're mostly halides, carbonyls, cyclopentadienyls and β-diketonates, with no amide or alkoxide. Some vibrations, single points and gases' shapes were redone after its first scores.", "On 69 measured crystals the enthalpy's mean error was 13% in rev-vdW-DF2, 13% in r²SCAN-D4, 19% in r²SCAN+rVV10 and 11% in PBE0-D4, with biases of +8%, +3%, +17% and +3%. Part of that is the measurements', as two of one compound differ by 13% on average, in the 39 that have several. In rev-vdW-DF2 the change between 92 like pairs was off by 14 kJ/mol (81% of its mean size), with the right sign in 40 of the 53 changes of 10 kJ/mol or more.", "On 29, the kelvins at which a measured pressure is reached were off by 8%, 12%, 8% and 12%, in that order of methods, and the pressures by a mean 1.0, 1.6, 1.0 and 1.7 powers of ten. For the 16 metal-organics, hypothetical packings included, log10 of the calculated pressure over the measured one averaged +1.2, +1.9, +0.1 and +2.4, and 9 M(acac)3's entropies of sublimation were 12 to 20% too high, which r²SCAN+rVV10's high enthalpies offset.", "Hypothetical packings were off by 24% in 25 enthalpies and 15% in 6 temperatures, in rev-vdW-DF2. The worst temperature, ZrBr4's, was off by -44%.", "A second DFT program, our DFT code, repeated 44 early crystals' static energies on the same structures. It differed by a mean 1.5% in r²SCAN+rVV10, but was always lower in rev-vdW-DF2: by 4 to 7% for compounds with carbon, and by up to 18% for halides.", "In small crystals, 680 eV (six tested) or finer grids (five) moved the static energies by 0.6% at most. Another 3 Å on the least vacuum and the mesh's least repeat (eleven) moved them by up to 0.3%, or 2% in SbI3. A larger cell for the vibrations moved six crystals' entropies by up to 1.6%, and their lowest optical modes by up to 7%, but in 39 whose first cell had forces of over 0.04 eV/Å it moved the entropy by up to 6%, and in 17 of those a low mode by 10 to 58%. ", "For a random 30 early molecules of over 35 atoms, a longer search of the gas's shapes, from another seed, gained at most 0.6 kJ/mol (0.3% of the static energy). "], "spin": {"net_unpaired_electrons": "0", "about": "No other spin of the crystal's own molecule was calculated. The monomer's spin was chosen separately."}, "sublimation": [{"change": "Zr2(C8H20N2Si)4, crystal → Zr2(C8H20N2Si)4, gas", "static_energy_kJ_per_mol": {"rev-vdW-DF2": 189.9, "r²SCAN-D4": 160.2, "r²SCAN+rVV10": 194.9, "range": "34.7 kJ/mol, 19% of their mean size"}, "enthalpy_at_298_K_kJ_per_mol_guessed_as_2RT_less": {"rev-vdW-DF2": 184.9, "r²SCAN-D4": 155.3, "r²SCAN+rVV10": 189.9, "range": "34.6 kJ/mol, 20% of their mean size"}}, {"change": "1/2 Zr2(C8H20N2Si)4, crystal → ZrC16H40N4Si2 (the monomer), gas", "static_energy_kJ_per_mol": {"rev-vdW-DF2": 180.7, "r²SCAN-D4": 167.9, "r²SCAN+rVV10": 192.7, "range": "24.8 kJ/mol, 14% of their mean size"}, "enthalpy_at_298_K_kJ_per_mol_guessed_as_2RT_less": {"rev-vdW-DF2": 175.7, "r²SCAN-D4": 162.9, "r²SCAN+rVV10": 187.8, "range": "24.9 kJ/mol, 14% of their mean size"}}], "parts_of_the_first_static_energy_kJ_per_mol": {"parting_the_rigid_molecules_in_rev-vdW-DF2": 202.5, "their_relaxing_in_the_gas_in_rev-vdW-DF2": -12.7, "the_D4_term_of_r²SCAN-D4": 128.9}, "in_rev-vdW-DF2": {"mean_bonds_Å": {"measured": {"Zr–N": 2.204, "Zr to Zr (bridged, and perhaps no bond)": 3.565}, "relaxed_crystal": {"Zr–N": 2.208, "Zr to Zr (bridged, and perhaps no bond)": 3.524}, "gas": {"Zr–N": 2.202, "Zr to Zr (bridged, and perhaps no bond)": 3.55}}, "crystal": {"density_g_per_cm3": 1.321, "short_contacts_between_molecules_Å": {"H···H": 2.03, "C···H": 2.73, "C···C": 3.49}, "space_group": "P2_1/c", "hall_symbol": "-P 2ybc", "cell_Å_and_degrees": [9.755, 46.56, 11.55, 90.0, 123.327, 90.0], "fractional_sites": "Zr 0.0009 0.8412 0.0694; Zr 0.1035 0.9079 0.2414; Si 0.8379 0.7910 0.9173; Si 0.0483 0.9596 0.3372; Si 0.2039 0.8399 0.3767; Si 0.1777 0.9007 0.0217; N 0.7970 0.8152 0.0116; N 0.0034 0.8109 0.9384; N 0.2009 0.9328 0.4202; N 0.9392 0.9419 0.1759; N 0.2320 0.8311 0.2454; N 0.2812 0.9116 0.1936; N 0.0359 0.8639 0.2791; N 0.9988 0.8861 0.0029; C 0.6565 0.7882 0.1058; C 0.4899 0.8148 0.8807; C 0.0248 0.8114 0.7326; C 0.1566 0.7716 0.9074; C 0.2908 0.9286 0.6701; C 0.4422 0.9614 0.6064; C 0.8461 0.9794 0.9927; C 0.6547 0.9622 0.0596; C 0.3721 0.7832 0.3063; C 0.5329 0.8287 0.3453; C 0.5655 0.9154 0.4007; C 0.4265 0.9584 0.2479; C 0.7583 0.8808 0.2170; C 0.9736 0.8718 0.4632; C 0.6931 0.8858 0.8736; C 0.8274 0.8793 0.7440; C 0.6540 0.8141 0.0223; C 0.1050 0.8032 0.8855; C 0.3399 0.9337 0.5661; C 0.7987 0.9539 0.0474; C 0.3650 0.8140 0.2558; C 0.4419 0.9256 0.2529; C 0.9087 0.8624 0.3142; C 0.8422 0.8938 0.8695; C 0.6704 0.7861 0.7282; C 0.8885 0.7538 0.9953; C 0.1231 0.9965 0.3289; C 0.9273 0.9640 0.4189; C 0.1451 0.8080 0.4410; C 0.3833 0.8582 0.5303; C 0.3000 0.8746 0.9885; C 0.1307 0.9318 0.9001; H 0.6409 0.7680 0.0503; H 0.5551 0.7896 0.1219; H 0.7731 0.7870 0.2080; H 0.4875 0.8321 0.8146; H 0.3884 0.8186 0.8946; H 0.4662 0.7943 0.8249; H 0.9078 0.8000 0.6657; H 0.1065 0.8056 0.6980; H 0.0004 0.8346 0.7167; H 0.2097 0.7649 0.0155; H 0.2488 0.7679 0.8818; H 0.0509 0.7575 0.8397; H 0.2091 0.9457 0.6639; H 0.4009 0.9285 0.7768; H 0.2276 0.9079 0.6522; H 0.4716 0.9672 0.5301; H 0.5588 0.9584 0.7076; H 0.3775 0.9796 0.6168; H 0.8732 0.9986 0.0576; H 0.7454 0.9849 0.8863; H 0.9558 0.9743 0.9922; H 0.6195 0.9443 0.1005; H 0.5469 0.9683 0.9571; H 0.6860 0.9808 0.1288; H 0.4099 0.7830 0.4155; H 0.4619 0.7703 0.2986; H 0.2511 0.7729 0.2433; H 0.5267 0.8509 0.3096; H 0.6269 0.8169 0.3389; H 0.5738 0.8294 0.4552; H 0.5235 0.9215 0.4685; H 0.6870 0.9252 0.4433; H 0.5796 0.8919 0.4042; H 0.3437 0.9661 0.1409; H 0.5472 0.9687 0.2919; H 0.3759 0.9653 0.3084; H 0.7911 0.9037 0.2268; H 0.6660 0.8782 0.2430; H 0.7009 0.8745 0.1082; H 0.8781 0.8686 0.4854; H 0.0059 0.8948 0.4759; H 0.0828 0.8596 0.5412; H 0.6875 0.8624 0.8856; H 0.5790 0.8920 0.7762; H 0.6955 0.8966 0.9594; H 0.8190 0.8558 0.7504; H 0.9336 0.8839 0.7374; H 0.7166 0.8868 0.6474; H 0.6571 0.8334 0.0788; H 0.2192 0.8160 0.9447; H 0.4228 0.9159 0.5806; H 0.7530 0.9370 0.9677; H 0.3394 0.8123 0.1500; H 0.4921 0.9196 0.1900; H 0.8673 0.8398 0.3023; H 0.8394 0.9174 0.8541; H 0.6240 0.8069 0.6752; H 0.5660 0.7735 0.7133; H 0.7202 0.7743 0.6764; H 0.7775 0.7436 0.9804; H 0.9819 0.7545 0.1076; H 0.9339 0.7395 0.9474; H 0.1819 0.9963 0.2705; H 0.2112 0.0053 0.4329; H 0.0191 0.0117 0.2770; H 0.8779 0.9432 0.4256; H 0.8235 0.9789 0.3590; H 0.0045 0.9728 0.5245; H 0.0526 0.7950 0.3525; H 0.2536 0.7943 0.5058; H 0.0957 0.8138 0.5038; H 0.4851 0.8432 0.5937; H 0.3469 0.8674 0.5976; H 0.4314 0.8757 0.4979; H 0.4060 0.8855 0.9977; H 0.2247 0.8659 0.8823; H 0.3476 0.8564 0.0618; H 0.0560 0.9484 0.9081; H 0.0677 0.9253 0.7906; H 0.2479 0.9419 0.9285"}, "gas": {"Zr2(C8H20N2Si)4": {"search": "The learned potential OrbMol-v2 relaxed 80 shaken starts, with any groups turned, and no other isomer tried. DFT relaxed the shape that it has in the crystal's start, and the potential's lowest. The second ended lower, by 4.3 kJ/mol.", "ligand_atoms_at_bonding_distance": "Zr has 5 N (×2)", "dipole_D": 0.07, "structure_Å": "Zr -0.964 -0.338 -1.452; Zr 1.007 0.241 1.443; Si -2.134 -1.845 -3.538; Si 3.049 -0.248 3.334; Si 0.950 1.972 -1.536; Si -1.974 0.371 1.764; N -0.472 -1.687 -2.969; N -2.793 -0.676 -2.397; N 2.566 1.195 2.448; N 1.762 -1.261 2.682; N -0.733 1.695 -1.840; N -0.604 1.364 2.138; N 1.332 0.403 -0.777; N -1.146 -0.828 0.736; C 1.076 -1.390 -4.915; C 0.543 -3.702 -4.056; C -5.190 -1.159 -1.826; C -4.646 0.373 -3.737; C 4.510 2.712 1.978; C 3.160 3.025 4.068; C 0.628 -2.508 4.535; C 2.615 -3.518 3.352; C -1.526 2.616 -4.009; C -1.697 4.007 -1.911; C -0.581 2.201 4.479; C -1.627 3.592 2.652; C 2.659 -1.723 -0.781; C 3.856 0.450 -0.905; C -0.501 -3.210 0.300; C -2.891 -2.656 0.690; C 0.695 -2.222 -3.682; C -4.168 -0.155 -2.376; C 3.121 2.547 2.609; C 1.407 -2.584 3.213; C -1.707 2.586 -2.486; C -0.544 2.560 2.987; C 2.566 -0.283 -1.290; C -1.451 -2.267 1.041; C -2.866 -3.573 -3.316; C -2.350 -1.435 -5.369; C 3.028 -0.116 5.218; C 4.791 -0.829 2.887; C 1.935 2.306 -3.111; C 1.305 3.416 -0.382; C -3.351 1.261 0.838; C -2.778 -0.380 3.299; H 0.338 -1.498 -5.723; H 2.057 -1.707 -5.307; H 1.135 -0.323 -4.654; H 1.487 -4.094 -4.467; H -0.236 -3.843 -4.823; H 0.271 -4.305 -3.175; H -5.255 -2.049 -2.473; H -6.190 -0.697 -1.784; H -4.924 -1.492 -0.814; H -3.899 1.035 -4.195; H -5.583 0.940 -3.610; H -4.851 -0.453 -4.436; H 5.249 2.063 2.474; H 4.852 3.755 2.083; H 4.500 2.461 0.909; H 2.200 2.848 4.574; H 3.376 4.106 4.103; H 3.950 2.511 4.637; H 0.219 -3.497 4.800; H -0.208 -1.798 4.447; H 1.268 -2.173 5.365; H 3.177 -3.578 2.407; H 2.286 -4.534 3.625; H 3.303 -3.169 4.139; H -1.517 1.592 -4.412; H -0.576 3.100 -4.283; H -2.345 3.176 -4.490; H -1.782 3.991 -0.814; H -2.541 4.588 -2.317; H -0.769 4.538 -2.177; H -1.562 1.787 4.760; H -0.397 3.093 5.101; H 0.187 1.447 4.708; H -1.635 3.822 1.576; H -1.446 4.528 3.206; H -2.627 3.226 2.934; H 2.766 -1.750 0.320; H 3.540 -2.226 -1.212; H 1.769 -2.308 -1.049; H 4.729 -0.043 -1.363; H 3.984 0.440 0.188; H 3.852 1.499 -1.232; H -0.704 -4.257 0.580; H 0.551 -2.995 0.532; H -0.632 -3.128 -0.795; H -3.049 -2.579 -0.397; H -3.630 -2.008 1.182; H -3.094 -3.695 0.998; H 1.555 -2.167 -2.995; H -4.173 0.711 -1.689; H 2.446 3.239 2.074; H 0.731 -3.061 2.485; H -2.714 2.169 -2.291; H 0.432 3.049 2.800; H 2.513 -0.318 -2.395; H -1.311 -2.432 2.127; H -2.756 -3.937 -2.283; H -2.381 -4.302 -3.985; H -3.941 -3.572 -3.560; H -1.772 -2.148 -5.981; H -2.013 -0.418 -5.620; H -3.404 -1.534 -5.672; H 2.076 0.275 5.606; H 3.840 0.537 5.575; H 3.197 -1.110 5.663; H 4.908 -0.984 1.803; H 5.039 -1.776 3.392; H 5.541 -0.085 3.203; H 1.777 1.535 -3.879; H 1.586 3.265 -3.532; H 3.017 2.407 -2.940; H 2.372 3.430 -0.105; H 0.704 3.367 0.540; H 1.080 4.377 -0.872; H -4.108 0.538 0.492; H -2.970 1.816 -0.035; H -3.863 1.985 1.492; H -2.053 -0.902 3.941; H -3.601 -1.073 3.070; H -3.208 0.443 3.893"}, "ZrC16H40N4Si2 (the monomer)": {"search": "The learned potential OrbMol-v2 relaxed 64 shaken starts, with its groups turned and its ligands swung about the metal. DFT relaxed the shape that it has in the crystal's start, and the potential's lowest. The second ended lower, by 26.8 kJ/mol.", "net_unpaired_electrons": 0, "ligand_atoms_at_bonding_distance": "Zr has 4 N", "dipole_D": 0.39, "structure_Å": "Zr -0.115 -0.054 0.064; Si -1.591 1.848 -1.315; Si 1.629 -1.806 1.318; N 0.046 1.868 -0.652; N -1.984 0.210 -0.797; N 0.467 -0.639 1.958; N 1.300 -1.489 -0.386; C 2.009 2.683 -1.903; C 1.619 3.360 0.497; C -3.464 -1.498 0.135; C -3.505 -0.994 -2.334; C -1.208 -0.359 3.729; C 1.013 0.834 3.862; C 3.254 -1.686 -1.890; C 0.924 -2.216 -2.691; C 0.955 2.998 -0.834; C -3.298 -0.410 -0.930; C 0.285 -0.432 3.394; C 1.879 -2.241 -1.495; C -1.599 2.127 -3.177; C -2.710 3.133 -0.520; C 3.392 -1.446 1.868; C 1.209 -3.575 1.797; H 2.614 1.818 -1.582; H 2.684 3.539 -2.065; H 1.532 2.427 -2.861; H 0.860 3.615 1.253; H 2.306 4.214 0.385; H 2.196 2.498 0.873; H -2.686 -2.272 0.001; H -4.446 -1.990 0.062; H -3.359 -1.074 1.145; H -3.405 -0.217 -3.107; H -4.503 -1.451 -2.431; H -2.744 -1.767 -2.532; H -1.670 0.487 3.190; H -1.372 -0.207 4.808; H -1.721 -1.282 3.422; H 2.086 0.780 3.625; H 0.902 0.981 4.949; H 0.596 1.715 3.346; H 3.151 -0.640 -2.222; H 3.696 -2.271 -2.713; H 3.950 -1.705 -1.039; H 0.757 -1.173 -3.013; H -0.050 -2.652 -2.423; H 1.334 -2.776 -3.547; H 0.385 3.889 -1.176; H -4.093 0.349 -0.758; H 0.708 -1.292 3.957; H 2.015 -3.304 -1.197; H -2.624 2.137 -3.582; H -1.032 1.339 -3.696; H -1.141 3.099 -3.426; H -2.360 4.155 -0.742; H -2.731 3.010 0.574; H -3.744 3.055 -0.895; H 3.710 -0.443 1.544; H 3.474 -1.493 2.967; H 4.102 -2.182 1.455; H 0.182 -3.830 1.491; H 1.288 -3.721 2.887; H 1.897 -4.294 1.323"}}}, "run_times": ["r²SCAN single point on a molecule, to choose its spin, in VASP (126 atoms): 215 s on 32 vCPUs (AMD EPYC).", "rev-vdW-DF2 relaxation of a crystal and its cell in VASP, 3 runs (504 atoms): 7,405 to 14,953 s each on 32 vCPUs (AMD EPYC).", "single points on a crystal, up to r²SCAN+rVV10, in VASP (504 atoms): 9,986 s on 32 vCPUs (AMD EPYC).", "rev-vdW-DF2 single point on a molecule in its crystal's shape, in VASP (126 atoms): 449 s on 32 vCPUs (AMD EPYC).", "a search of a molecule's shapes, with the learned potential OrbMol-v2, 3 runs (63 to 126 atoms): 391 to 1,609 s each on 8 vCPUs (AMD EPYC, Intel Xeon).", "rev-vdW-DF2 relaxation of a molecule in VASP, 2 runs (126 atoms): 1,895 to 2,142 s each on 32 vCPUs (AMD EPYC, Intel Xeon).", "single points on a molecule, up to r²SCAN+rVV10, in VASP (126 atoms): 793 s on 32 vCPUs (AMD EPYC).", "single points on a molecule, up to PBE0, in VASP (126 atoms): 3,609 s on 32 vCPUs (AMD EPYC).", "r²SCAN single point on a molecule, to choose its spin, in VASP, 2 runs (63 atoms): 76 to 274 s each on 16 vCPUs (AMD EPYC, Intel Xeon).", "rev-vdW-DF2 relaxation of a molecule in VASP, 2 runs (63 atoms): 797 to 3,613 s each on 16 vCPUs (AMD EPYC).", "single points on a molecule, up to r²SCAN+rVV10, in VASP (63 atoms): 631 s on 16 vCPUs (AMD EPYC).", "single points on a molecule, up to PBE0, in VASP (63 atoms): 880 s on 16 vCPUs (AMD EPYC)."]}